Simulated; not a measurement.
{"formula": "La4Pt3Sn", "space_group": "Pmm2", "property": "electric field gradients and quadrupole couplings", "method": {"name": "r²SCAN", "program": "dft", "known_error": "These runs use's own PAW data, which differ from the ground state's."}, "notes": ["The gradients are for atoms at rest. Vzz is the tensor's principal value of largest size. A coupling is the size of eQVzz/h, for the isotope's tabulated quadrupole moment Q (Stone, IAEA, INDC(NDS)-0833, 2021). A site's number counts its element's sites in the structure's order.", "Spin–orbit coupling is left out, which can move the gradients at and beside Pt and Sn. In our tests it moved some heavy elements' by next to nothing, and Bi's in Bi₂Se₃ by over half."], "caution": "Some of these results are doubtful; see the notes after them.", "structure": {"cell": {"a": 4.183, "b": 4.542, "c": 11.384}, "sites": [["La", "1a", 0, 0, 0], ["La", "1b", 0, 0.5, 0.2967], ["La", "1c", 0.5, 0, 0.5109], ["La", "1d", 0.5, 0.5, 0.7681], ["Pt", "1a", 0, 0, 0.7358], ["Pt", "1b", 0, 0.5, 0.5602], ["Pt", "1c", 0.5, 0, 0.2435], ["Sn", "1d", 0.5, 0.5, 0.0718]], "relaxed_in": "r²SCAN", "starting_structure": "a guess, made by putting other elements into a known structure and scaling its cell"}, "values": {"sites": {"La1": {"Vzz_1e21_V_per_m2": 4.42, "asymmetry": 0.7, "isotope": "139La", "quadrupole_coupling_size_MHz": 22.0, "highest_NQR_line_MHz": 4.48}, "La2": {"Vzz_1e21_V_per_m2": -2.95, "asymmetry": 0.7, "isotope": "139La", "quadrupole_coupling_size_MHz": 14.7, "highest_NQR_line_MHz": 2.99}, "La3": {"Vzz_1e21_V_per_m2": -3.36, "asymmetry": 0.43, "isotope": "139La", "quadrupole_coupling_size_MHz": 16.7, "highest_NQR_line_MHz": 3.52}, "La4": {"Vzz_1e21_V_per_m2": 3.97, "asymmetry": 0.97, "isotope": "139La", "quadrupole_coupling_size_MHz": 19.8, "highest_NQR_line_MHz": 3.81}, "Pt1": {"Vzz_1e21_V_per_m2": 13.0, "asymmetry": 0.09, "Vzz_axis": "along a"}, "Pt2": {"Vzz_1e21_V_per_m2": -15.6, "asymmetry": 0.66, "Vzz_axis": "along b"}, "Pt3": {"Vzz_1e21_V_per_m2": 26.7, "asymmetry": 0.33, "Vzz_axis": "along a"}, "Sn": {"Vzz_1e21_V_per_m2": -7.45, "asymmetry": 0.14}}}, "ground_state": {"method": "r²SCAN", "program": "dft", "energy_above_hull_meV_per_atom": 49, "magnetic_order": "none"}, "notes_on_the_results": {"notes": ["By Löwdin's projections in the DFT code, Pt1's d orbitals hold 9.03 electrons, and dxy + dx²−y² − (dxz + dyz)/2 − dz² is −0.03, with z along the axis of Vzz; Pt2's d orbitals hold 9.03 electrons, and dxy + dx²−y² − (dxz + dyz)/2 − dz² is +0.01, with z along the axis of Vzz; Pt3's d orbitals hold 9.00 electrons, and dxy + dx²−y² − (dxz + dyz)/2 − dz² is −0.06, with z along the axis of Vzz. These counts move charge from anions to cations, so they compare only between sites with like neighbours, and to about 0.03 electron. A positive imbalance makes Vzz more positive, but uneven p orbitals, which aren't counted, often outweigh it.", "The gradient at Pt1, Pt2 and Pt3 is what is left of large parts that cancel.", "At La1, La2, La3, La4 and Sn, a coarser mesh of k-points may change the gradient by up to a quarter, or by 0.04 × 10²¹ V/m² where it is small.", "We haven't compared a gradient at Pt1, Pt2 and Pt3 with measurement, so the known error doesn't cover it.", "Where the asymmetry is near 1, Vzz's sign and axis say little."]}, "run_times": {"this_property": ["r²SCAN single point with electric field gradients (8 atoms, 1,820 k-points): 61 s on 16 vCPUs (Intel Xeon).", "r²SCAN single point with electric field gradients on a coarser k-mesh as a check (8 atoms, 880 k-points): 1.7 min on 4 vCPUs (Intel Xeon).", "r²SCAN single point (8 atoms, 432 k-points): 63 s on 4 vCPUs (AMD EPYC).", "Together these used 27 vCPU-minutes."]}}